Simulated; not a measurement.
{"material": "amorphous Al₆₆Nb₂₇Hf₇ oxide", "nominal_atomic_percent": {"Al": 23.53, "Hf": 2.5, "Nb": 9.63, "O": 64.35}, "how_its_cells_were_made": "The learned potential PET-MAD-S 1.6 cooled 6 melts of about 100 atoms (starting temperature 3500 to 3700 K) at 77 to 81 K/ps, with its pressure corrected to DFT's, to 45% of their starting temperature, and then to 300 K in a few ps. VASP, in r²SCAN+rVV10 without spin, then relaxed each glass's atoms and volume at 0 K. Springs kept the hot anions from pairing. So fast a quench leaves more disorder than a real glass has, and the composition may really crystallise or unmix.", "cell": "Number 3 of 6. One cell's values scatter about the glass's.", "atoms_in_the_cell": {"Al": 24, "Hf": 2, "Nb": 10, "O": 65}, "structure": {"method": "A learned potential's quench, last relaxed in r²SCAN+rVV10 by our DFT code.", "cubic_cell_side_angstrom": 10.534, "positions_angstrom": {"Al": [[0.16, 6.8, 2.76], [3.47, 5.2, 1.97], [6.35, 1.78, 4.68], [5.73, 2.5, 8.97], [8.48, 8.16, 2.65], [3.08, 7.28, 4.05], [0.06, 0.74, 2.31], [4.69, 4.65, 4.77], [0.15, 1.8, 10.03], [2.18, 10.14, 4.68], [6.27, 6.4, 6.07], [8.12, 0.46, 9.4], [1.54, 3.55, 5.92], [0.45, 9.08, 0.65], [3.04, 2.36, 8.63], [1.24, 4.73, 8.82], [7.7, 0.58, 2.31], [9.49, 2.66, 4.57], [4.06, 1.71, 6.03], [9.18, 6.59, 10.47], [8.04, 5.08, 3.67], [4.39, 5.13, 8.12], [2.79, 9.95, 2.18], [8.52, 1.81, 7.09]], "Hf": [[0.88, 0.64, 7.28], [6.63, 9.04, 0.45]], "Nb": [[9.06, 5.05, 7.11], [0.56, 7.54, 8.25], [6.42, 4.7, 0.41], [3.19, 7.46, 10.35], [9.5, 9.04, 5.94], [4.91, 1.79, 1.28], [6.37, 9.82, 7.14], [3.4, 8.31, 7.25], [10.47, 3.86, 1.46], [2.44, 2.68, 3.27]], "O": [[5.69, 4.25, 8.89], [7.28, 9.44, 9.03], [1.64, 1.33, 9.07], [1.33, 10.43, 3.09], [7.89, 2.16, 5.35], [0.68, 4.51, 7.11], [4.14, 6.87, 8.51], [0.07, 9.38, 7.8], [1.84, 4.38, 2.23], [3.26, 9.04, 3.61], [0.95, 2.23, 2.04], [4.06, 5.88, 3.53], [1.81, 7.24, 6.88], [0.47, 10.03, 5.38], [9.29, 3.79, 3.01], [0.78, 3.57, 10.06], [4.54, 1.97, 7.73], [2.24, 9.08, 0.79], [6.36, 1.57, 2.91], [3.26, 1.13, 2.04], [4.13, 3.41, 2.45], [2.64, 10.02, 6.48], [9.6, 1.14, 8.72], [1.76, 6.3, 9.43], [10.15, 1.86, 6.3], [7.48, 5.95, 7.22], [3.95, 7.68, 5.61], [3.07, 1.21, 4.58], [2.91, 3.96, 4.83], [10.0, 5.88, 8.82], [5.14, 2.92, 5.13], [6.52, 5.46, 4.59], [4.9, 8.08, 0.25], [4.12, 2.21, 10.12], [4.63, 5.38, 0.58], [0.78, 2.89, 4.44], [4.82, 5.37, 6.43], [9.05, 4.5, 5.28], [5.27, 0.05, 0.93], [8.56, 3.47, 7.8], [10.28, 5.8, 1.2], [0.09, 0.26, 0.6], [7.03, 1.39, 8.3], [10.22, 8.05, 10.03], [9.15, 1.08, 3.21], [7.86, 0.33, 0.56], [2.94, 4.15, 8.47], [8.72, 8.76, 4.37], [8.3, 10.39, 6.7], [2.26, 8.63, 8.93], [2.63, 6.7, 1.41], [2.32, 2.18, 6.79], [4.79, 9.54, 8.03], [7.21, 9.41, 2.46], [9.73, 7.3, 6.69], [7.82, 5.51, 10.1], [8.0, 7.63, 0.92], [6.52, 8.2, 6.3], [7.02, 4.75, 2.14], [10.23, 8.44, 2.13], [9.43, 2.6, 0.6], [1.39, 6.93, 3.93], [8.97, 6.54, 3.3], [6.42, 2.73, 0.25], [5.62, 0.5, 5.76]]}}, "density": {"method": "The volume that VASP's r²SCAN+rVV10 gave after the learned potential's quench.", "known_error": "It was 4% from the measured density (root mean square) in 45 oxide glasses and dense films.", "g_per_cm3": 4.22}, "thermal_conductivity": {"method": "Calculated by the harmonic theory of Allen and Feldman, in r²SCAN+rVV10 without spin, by our plane-wave PAW DFT code. That relaxed the cell's atoms again at its volume, to 0.003 eV/Å, and found its force constants by perturbation theory, at 500 eV and Γ. They were interpolated to 4×4×4 wavevectors, with the long-ranged forces of the Born charges. A mode's diffusivity sums its couplings to the others by the heat flux, and we gave that sum's delta function a Gaussian's standard deviation of 1.4 meV, which is four spacings of the lower half of the modes. The modes have Bose–Einstein statistics, and the structure is frozen at every temperature. Anharmonicity, the long free paths of sound waves, any electrons' heat and a film's interfaces are left out.", "known_error": "It usually reads low, and it failed its check on films. For about 55 bulk oxide glasses at room temperature, it gave a median 0.8 of the measured value, and 0.65 to 1.1 for eight in ten. About a quarter of those were measured as diffusivities, which we multiplied by our own heat capacities. For 19 oxide and nitride films the median was 0.8 too, but that range was 0.5 to 1.6, and it predicted the changes between one laboratory's films no better than assuming none. In–Zn and In–Ga–Zn oxides read 0.45 to 0.75, and no oxide of Hf or Zr could be checked. Other temperatures are nearly unchecked, and the cold values can be much lower still, as Si₃N₄'s was at 100 K.", "cautions": ["Some of these results are doubtful; see the notes after them."], "at_300_k_w_per_m_k": 1.1, "along_x_y_and_z_at_300_k_w_per_m_k": [1.05, 1.08, 1.17], "by_temperature_w_per_m_k": {"100 K": 0.453, "150 K": 0.686, "200 K": 0.866, "250 K": 1.0, "300 K": 1.1, "400 K": 1.23, "500 K": 1.3, "600 K": 1.35}, "notes_on_the_results": {"cautions": ["In this cell, some interpolated modes away from Γ are imaginary, and are left out.", "In this cell, halving or doubling the Gaussian changes the value at 100 K by 14%."]}}, "dielectric_response": {"method": "Perturbation theory in r²SCAN+rVV10 by our DFT code, on a shifted 2×2×2 mesh, with the ions' part from the harmonic modes at Γ. One soft mode can dominate that part in a cell.", "known_error": "These weren't themselves checked against measurements. In 356 oxide cells both constants were a median 2% above those of a method in VASP, whose static constant erred by about 25% against measured oxides. That one was 1.6 to 1.8 times too high for five of nine films with much La or Zr, and only 0.4 to 0.6 of the four highest measured constants, those of Nb₂O₅, SrTa₂O₆, LaLuO₃ and a bismuth borate.", "electronic_dielectric_constant": 3.63, "static_dielectric_constant": 13.4, "mean_born_charges_e": {"Al": 3.04, "Hf": 4.94, "Nb": 5.35, "O": -2.1}}, "run_times": ["r²SCAN+rVV10 relaxation, perturbation theory with a field and Allen–Feldman sums in our DFT code (101 atoms): 402 s on 16 vCPUs (AMD EPYC)."]}